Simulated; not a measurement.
{"formula": "CoCuGe", "space_group": "P4/nmm", "property": "band gap", "method": {"name": "HSE06, without phonons or spin–orbit coupling", "program": "dft", "known_error": "In our tests HSE06 closed several narrow gaps, of up to 0.3 eV, and an optical one of 0.75 eV. A zero can also be false where the real crystal has a lower symmetry."}, "notes": ["The remaining notes are on the crystal's structure and ground state.", "r²SCAN puts the magnetic metals Cr, Fe and Co too low in energy beside many of their compounds, so one that has been made can seem unstable, most of all where that element is among its competing phases."], "values": {"band_gap_eV": 0.0}, "structure": {"origin_choice": 2, "cell": {"a": 3.667, "c": 5.731}, "sites": [["Co", "2a", 0.75, 0.25, 0], ["Cu", "2c", 0.25, 0.25, 0.3236], ["Ge", "2c", 0.25, 0.25, 0.7451]], "relaxed_in": "r²SCAN", "starting_structure": "a calculated one from the Alexandria database"}, "ground_state": {"method": "r²SCAN", "program": "dft", "energy_above_hull_meV_per_atom": 109, "band_gap_eV": 0.0, "magnetic_order": "none"}, "run_times": {"this_property": ["HSE06 single point with band energies (6 atoms, 216 k-points, bands at 6 k-points): 13 s on 16 vCPUs (Intel Xeon)."]}}